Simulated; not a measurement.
{"formula": "CsCo4Cl8", "space_group": "P3", "property": "refractive index and optical absorption", "method": {"name": "r²SCAN+U+rVV10 by independent particles, moved to HSE06's gap, without excitons, local fields, phonons or spin–orbit coupling", "program": "dft", "known_error": "We have no test on magnets, and in our tests on 54 other crystals with direct gaps over 1.2 eV, it missed the refractive index measured below the gap by 3% on average."}, "notes": ["In a magnet one shift for all transitions is crude, and those within an ion's own shell, which colour many such crystals, are missing. Local fields would lower the index and the absorption most for light polarised perpendicular to its layers. In our tests on four layered semiconductors, that index less the one within the layers was 0.2 to 0.6 too high, so a large birefringence may be half the real one, and a small one many times too small or of the wrong sign.", "HSE06 can hold up moments and open a false gap in a compound that is really a metal, as many with one d electron or a mixed valence are.", "The onsets share the error of HSE06's gap. In our tests on 44 magnetic insulators of 3d metals, HSE06 missed the measured gap, mostly an edge of absorption, by 0.7 eV on average, and was usually too wide.", "The remaining notes are on the crystal's structure and ground state.", "In our tests on five chlorides and bromides, the gap in r²SCAN with a U was up to 1.5 eV too narrow.", "r²SCAN+U+rVV10 can choose the wrong magnetic order, or give one to a crystal that really has none.", "With a U, an order of the d orbitals can distort a crystal far more than it really does."], "caution": "Some of these results are doubtful; see the notes after them.", "values": {"refractive_index_at_long_wavelengths": 2.44, "electronic_permittivity": 5.94, "refractive_index_at_589_nm": 1.78, "refractive_index_at_589_nm_by_polarisation": {"across c": 1.93, "along c": 1.42}, "birefringence_at_long_wavelengths": 1.425, "birefringence_at_589_nm": 0.508, "abbe_number": null, "onset_of_direct_absorption_at_1_per_μm_eV": 0.61, "onset_above_band_gap_eV": 0.0, "onset_of_direct_absorption_at_10_per_μm_eV": 0.73, "direct_absorption_at_589_nm_per_μm": 0, "efficiency_of_an_ideal_solar_cell_0.5_μm_thick_by_direct_absorption_percent": 11.3}, "structure": {"cell": {"a": 6.453, "c": 9.03}, "sites": [["Cs", "1a", 0, 0, 0], ["Co", "1b", "1/3", "2/3", 0.2512], ["Co", "1b", "1/3", "2/3", 0.7431], ["Co", "1c", "2/3", "1/3", 0.2578], ["Co", "1c", "2/3", "1/3", 0.7388], ["Cl", "1b", "1/3", "2/3", 0.9973], ["Cl", "1c", "2/3", "1/3", 0.9983], ["Cl", "3d", 0.3264, 0.3221, 0.666], ["Cl", "3d", 0.3268, 0.004, 0.3318]], "relaxed_in": "r²SCAN+U+rVV10 (U = 2.3 eV on Co)", "starting_structure": "a calculated one from the Alexandria database"}, "ground_state": {"method": "r²SCAN+U+rVV10", "program": "dft", "energy_above_hull_meV_per_atom": 137, "magnetic_order": "ferrimagnetic"}, "notes_on_the_results": {"notes": ["Every transition is moved up by 0.21 eV, which makes the least direct gap 0.61 eV, as in HSE06. That is also its band gap.", "The transition across r²SCAN+U+rVV10's least direct gap, at A, is weak: its Kane energy 2|p|²/m is 0.28 eV, as a mean over polarisations (0.00 across c and 0.83 along c). No transition at that point up to 3.0 eV higher has a mean Kane energy of 1 eV.", "Some polarisation reaches 1 per μm at 0.61 eV, and at 1.11 eV all of them do, a spread of 0.50 eV. By axis, it is first reached at 1.11 eV across c and 0.61 eV along c.", "Up to 8 eV, the mean ε₂, smoothed by 0.1 eV, has peaks of 8.5 at 0.8 eV, 0.68 at 2.7 eV, 0.86 at 4.2 eV and 1.2 at 5.0 eV.", "The mean index rises by 0.2303 from 656 to 486 nm, for an Abbe number of 3.4, which doesn't count, since the crystal absorbs at or near those wavelengths.", "Sunlight (AM1.5G) offers 61.9 mA/cm² above the band gap of 0.61 eV, of which a film 500 nm thick on a mirror, with no reflection at its front, absorbs 37.6. With only the radiative loss of a perfect absorber with that gap, a film's efficiency would be 11.3%.", "Where absorption is strong near so narrow a direct gap, a small error in that gap changes the index greatly, even at long wavelengths. So the index, the permittivity and any birefringence may be far off.", "The remaining notes are on the crystal's structure and ground state.", "The crystal's structure is within 0.1 Å of space group P-31m.", "The crystal's relaxation began in space group P-31m with 13 atoms in the primitive cell, and didn't keep that symmetry.", "The lowest calculated mixture of competing phases rests on the fitted energy of Co, with which that metal's compounds are usually off by 0.1 eV for each of its atoms, and seldom by over 0.3. Alloys and other metal-rich compounds of Co are left out in r²SCAN+U+rVV10, and one of them might lower the mixture.", "Against the structure on which the magnetic orders were first compared, the lowest one's relaxation shifts atoms by up to 0.07 Å."]}, "run_times": {"this_property": ["HSE06 single point, 2 runs (13 atoms, 32 k-points, spin-polarised): 58 s to 1.9 min each on 16 vCPUs (Intel Xeon).", "PBEsol+U single point, 2 runs (13 atoms, 12 k-points, spin-polarised): 18 to 35 s each on 4 vCPUs (Intel Xeon).", "PBEsol+U search for the lowest filling of the orbitals (13 atoms, 12 k-points, spin-polarised, light settings): 1.8 min on 4 vCPUs (Intel Xeon).", "r²SCAN+U+rVV10 single point with independent-particle optics (13 atoms, 120 k-points, 149 bands, k·p interpolation between the k-points, spin-polarised): 75 s on 16 vCPUs (AMD EPYC).", "r²SCAN+U+rVV10 single point with independent-particle optics (13 atoms, 120 k-points, 1 k-point for the optics, 37 empty bands, spin-polarised): 1.8 min on 16 vCPUs (AMD EPYC).", "Together these used 1.8 vCPU-hours."]}}